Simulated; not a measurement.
{"formula": "LiSr2BiO", "space_group": "P4/mmm", "property": "band gap", "method": {"name": "HSE06, without phonons or spin–orbit coupling, but for the values that name the coupling", "program": "dft", "known_error": "In our tests on 56 compounds of Tl, Pb or Bi, HSE06 without spin–orbit coupling missed the measured gap by 0.5 eV on average, and was usually too wide."}, "notes": ["The change that spin–orbit coupling makes to the gap is from HSE06 made self-consistent with it.", "The gap with the coupling is the one to compare with measurement.", "In our tests on 16 gaps under 4 eV, HSE06 with the coupling was 0.2 eV narrower than measured on average, and it can be 1 eV narrower in an ionic crystal."], "caution": "Some of these results are doubtful; see the notes after them.", "structure": {"cell": {"a": 5.121, "c": 4.581}, "sites": [["Li", "1a", 0, 0, 0], ["Sr", "2e", 0, 0.5, 0.5], ["Bi", "1c", 0.5, 0.5, 0], ["O", "1b", 0, 0, 0.5]], "relaxed_in": "r²SCAN", "starting_structure": "a calculated one from the Alexandria database"}, "values": {"band_gap_eV": 0.48, "gap_type": "direct", "valence_top_at": "Γ", "conduction_bottom_at": "Γ", "least_direct_gap_eV": 0.48, "band_gap_with_spin_orbit_eV": 0.1, "least_direct_gap_with_spin_orbit_eV": 0.1}, "ground_state": {"method": "r²SCAN", "program": "dft", "energy_above_hull_meV_per_atom": 70, "band_gap_eV": 0.31, "band_gap_with_spin_orbit_eV": 0.0, "magnetic_order": "none"}, "notes_on_the_results": {"notes": ["In so narrow a gap the coupling may have inverted the bands, which this calculation doesn't check."]}, "run_times": {"this_property": ["HSE06 single point (5 atoms, 128 k-points): 13 s on 16 vCPUs (Intel Xeon).", "HSE06+SOC single point (5 atoms, 128 k-points): 82 s on 16 vCPUs (Intel Xeon).", "HSE06+SOC single point with band energies, 2 runs (5 atoms, 128 k-points, bands at 3 k-points): 76 to 98 s each on 16 vCPUs (Intel Xeon).", "Together these used 72 vCPU-minutes."]}}